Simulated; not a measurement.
{"formula": "PbTiO3", "space_group": "P4mm", "property": "the gap and the moments in a hybrid functional", "method": {"name": "a hybrid functional, starting from the crystal as relaxed in r²SCAN", "program": "dft", "settings": {"hybrid": "PBE0"}, "run_in": "PBE0", "as_run": ["The DFT code calculated the crystal as relaxed in r²SCAN, with no atom moved, in PBE0, which has 25% exact exchange at every range, with the rest of exchange and correlation from PBE."], "in_general": "Bands and any moments are made self-consistent in the hybrid from the ground state's magnetic order, with atoms held and without spin–orbit coupling. The less a crystal screens, the more exact exchange it needs. In our tests against 125 nonmagnetic solids' measured gaps, HSE06 was mostly nearer where PBE0 gave under 5 eV, which averaged 0.5 too wide. PBE0 was nearer above. Beyond 6.5 eV both fell short. The DFT code gives the levels and the moments, and our own scripts find the band edges among them.", "caveats": ["Spin–orbit coupling, which is left out, may narrow this gap. In our tests on 186 insulators with lead, pooled over methods from PBE and r²SCAN to hybrids and G₀W₀, it took 0.3 eV off the gap in the median, and up to 1.4."]}, "notes": ["The DFT code calculated the crystal as relaxed in r²SCAN, with no atom moved, in PBE0, which has 25% exact exchange at every range, with the rest of exchange and correlation from PBE."], "values": {"band_gap_by_PBE0_in_eV": 3.78}, "structure": {"cell": {"a": 3.842, "c": 4.486}, "sites": [["Pb", "1a", 0, 0, 0], ["Ti", "1b", 0.5, 0.5, 0.4515], ["O", "1b", 0.5, 0.5, 0.8397], ["O", "2c", 0.5, 0, 0.3486]], "relaxed_in": "r²SCAN", "starting_structure": "a measured one from the Crystallography Open Database"}, "notes_on_the_results": {"notes": ["Band gap (PBE0): 3.78 eV, indirect, from X to Z. The least direct gap is 4.67 eV, at X. Spin–orbit coupling, which is left out, may narrow this gap. In our tests on 186 insulators with lead, pooled over methods from PBE and r²SCAN to hybrids and G₀W₀, it took 0.3 eV off the gap in the median, and up to 1.4. r²SCAN's own gap is 2.15 eV, and its least direct gap is 3.15 eV."]}, "run_times": {"this_calculation": ["PBE0 single point with band energies (5 atoms, 180 k-points, bands at 2 k-points): 12 s on 16 vCPUs (Intel Xeon)."]}}